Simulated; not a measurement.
{"material": "amorphous Cu₆₁Si₃₉", "family": "amorphous metals", "design": {"base": "Cu", "second": "Si", "second_percent": 39, "third": null, "third_percent": 0, "fourth": null, "fourth_percent": 0}, "nominal_atomic_percent": {"Cu": 61.0, "Si": 39.0}, "method": "One cell of this glass, which learned potentials quenched from the melt and DFT then relaxed. One cell's values scatter about the glass's. So fast a quench leaves more disorder than a real glass has, and the composition may really crystallise or unmix. VASP then calculated the cells in r²SCAN at one k-point, without spin. A cell counts as relaxed if no force is over 0.15 eV/Å. For the moduli, our DFT code relaxed the atoms of this cell further, to a tolerance of 0.01 eV/Å, in r²SCAN at one k-point, at VASP's volume and with spin treated as in VASP. No atom moved by more than 0.06 Å. Our DFT code then relaxed the atoms again under each of six strains, at ±1%. A cell gives no moduli if an atom then moves by over 0.15 Å. One k-point is coarse for a metal, so a finer mesh could move the moduli either way. The moduli are Voigt's averages, an upper bound. Neighbours are counted within the mean of their solid-angle shells, and their means are over the atoms. The mean bond length averages each kind of bond's median. The formation energy is from the elements' crystals and molecules, whose runs had their own cutoff and k-meshes, with no correction.", "check_against_measurements": {"summary": "Against measurements on amorphous metals, this method's mean error, and its root-mean-square error in a change, were: density 3% high and 9% (31 cases); Young's modulus 9% low and 17% (58 cases, and 2 with no value). Over amorphous materials of all sorts, they were 1% high and 2% for 50 bond lengths, and 1% high and 13% for 53 coordination numbers. No formation energy or thermal conductivity was compared. Magnetisations were compared almost only for alloys rich in Fe, Co and Ni. The spins start parallel, so a dilute alloy can keep a moment here and really be no ferromagnet, as Co₄₅Y₅₅ did, with 0.12 T. Moduli for which DFT relaxed the atoms under strain, as here, weren't compared with measurements. In those that were, a learned potential proposed how the atoms shift, which relaxes them less fully, and so gives stiffer values. So this record's method is probably further below measured moduli, on average, than that comparison shows.", "properties": {"density": {"bar": "missed, with an error in a change of 9%, against a bar of 5.5% and 80% for predicting no change", "least_change_taken_as_resolved": "10%"}, "Young's modulus": {"bar": "unchecked", "least_change_taken_as_resolved": "22%"}}}, "atoms_in_the_cell": {"Cu": 60, "Si": 38}, "density_g_per_cm3": 6.337, "youngs_modulus_gpa": 87.819, "mean_coordination": 10.408, "mean_bond_length_angstrom": 2.515, "formation_energy_ev_per_atom": 0.1, "bulk_modulus_gpa": 123.71, "shear_modulus_gpa": 31.78, "failures": [], "structure_from_the_learned_potential": {"cubic_cell_side_angstrom": 10.935, "positions_angstrom": {"Cu": [[10.626, 4.342, 10.804], [8.638, 7.444, 10.41], [7.792, 1.65, 2.702], [2.476, 9.441, 6.697], [8.01, 8.396, 3.972], [10.024, 8.052, 6.284], [1.143, 0.741, 6.055], [1.615, 5.98, 3.239], [9.528, 7.953, 1.94], [4.541, 8.944, 9.004], [8.617, 2.82, 9.252], [5.79, 6.322, 9.251], [1.006, 8.363, 2.605], [10.456, 1.398, 8.116], [0.409, 3.317, 6.24], [0.302, 2.146, 1.347], [10.626, 4.83, 4.365], [4.832, 2.601, 4.782], [6.584, 3.468, 6.413], [8.637, 9.046, 8.137], [2.032, 2.427, 7.889], [10.931, 10.492, 1.655], [1.514, 7.875, 4.983], [4.149, 0.338, 7.989], [6.648, 10.728, 1.495], [10.358, 5.52, 6.873], [2.325, 5.056, 7.837], [4.652, 1.212, 1.078], [4.815, 9.206, 0.677], [8.945, 9.812, 0.235], [3.927, 2.353, 9.602], [7.204, 1.857, 0.168], [7.119, 8.289, 1.331], [6.297, 1.965, 8.474], [4.826, 4.384, 8.229], [3.68, 0.365, 5.294], [6.704, 5.889, 0.522], [2.731, 5.301, 1.095], [3.995, 4.617, 5.92], [3.866, 8.744, 4.659], [10.59, 10.117, 9.313], [3.462, 7.733, 2.307], [6.459, 8.039, 7.724], [1.924, 8.679, 9.21], [8.151, 0.269, 4.779], [3.228, 10.791, 10.223], [6.072, 0.753, 6.157], [8.031, 0.291, 9.236], [5.986, 7.596, 5.219], [8.997, 5.466, 1.291], [3.774, 10.429, 2.806], [1.251, 1.509, 10.099], [3.193, 1.861, 3.119], [4.956, 5.614, 2.327], [6.051, 5.104, 4.506], [2.708, 2.84, 0.861], [8.412, 6.071, 5.16], [8.277, 4.1, 3.378], [1.373, 6.284, 10.087], [10.548, 7.521, 8.71]], "Si": [[8.765, 10.24, 2.626], [8.95, 3.731, 5.717], [9.806, 1.084, 10.684], [10.792, 3.766, 8.522], [8.243, 1.695, 6.949], [6.022, 3.257, 2.95], [7.346, 6.309, 2.833], [1.946, 3.958, 9.907], [8.472, 5.149, 9.842], [4.508, 6.839, 0.318], [1.806, 5.405, 5.537], [5.762, 0.748, 3.673], [2.327, 9.17, 0.74], [10.305, 7.237, 4.079], [1.543, 3.631, 2.914], [3.488, 6.712, 9.016], [10.203, 2.633, 3.476], [1.645, 0.005, 8.317], [7.38, 9.465, 6.095], [0.101, 8.348, 10.931], [0.287, 6.263, 1.308], [5.676, 9.013, 3.092], [9.013, 3.072, 1.229], [6.3, 5.816, 6.849], [10.529, 0.372, 4.08], [3.878, 6.401, 4.33], [6.886, 9.081, 9.907], [1.404, 7.279, 7.244], [4.345, 2.44, 7.031], [9.821, 10.567, 6.558], [6.353, 3.931, 9.932], [2.45, 2.697, 5.216], [8.457, 6.587, 7.888], [4.955, 9.501, 6.623], [2.147, 0.574, 1.349], [5.62, 0.229, 10.052], [4.924, 3.677, 0.901], [1.807, 10.136, 4.259]]}}, "structure_relaxed_by_dft": {"cubic_cell_side_angstrom": 10.854, "positions_angstrom": {"Cu": [[10.594, 4.431, 10.82], [8.621, 7.317, 10.139], [7.473, 1.604, 2.462], [2.517, 9.404, 6.63], [8.006, 8.398, 4.054], [10.221, 8.023, 6.244], [1.061, 0.644, 5.926], [1.531, 5.945, 3.341], [9.321, 7.935, 1.959], [4.371, 9.066, 8.818], [8.45, 2.689, 8.931], [5.596, 7.066, 9.756], [0.915, 8.289, 2.505], [10.355, 1.329, 7.973], [0.042, 3.058, 6.185], [0.325, 2.215, 1.236], [10.476, 4.799, 4.443], [4.724, 2.72, 4.917], [6.475, 3.446, 6.607], [8.612, 8.869, 7.955], [1.93, 2.391, 7.774], [10.8, 10.483, 1.681], [1.565, 7.972, 4.868], [4.079, 0.549, 7.931], [6.533, 10.376, 1.424], [10.735, 5.498, 6.917], [2.57, 4.966, 7.855], [4.952, 1.409, 1.17], [4.701, 8.858, 0.536], [8.851, 9.74, 0.224], [4.004, 2.664, 9.517], [7.315, 1.606, 0.005], [7.009, 7.936, 0.99], [6.203, 1.807, 8.399], [5.055, 4.865, 8.364], [3.623, 0.372, 5.218], [6.471, 5.534, 0.523], [2.166, 4.916, 1.194], [4.353, 4.971, 5.973], [3.936, 8.8, 4.59], [10.529, 10.01, 9.239], [3.336, 7.642, 2.34], [6.305, 7.952, 7.651], [1.897, 8.644, 9.238], [7.946, 0.271, 4.655], [3.262, 0.037, 10.271], [5.987, 0.818, 6.115], [8.117, 0.183, 8.96], [5.948, 7.369, 5.162], [8.803, 5.492, 1.205], [4.14, 10.29, 2.64], [1.197, 1.44, 9.975], [3.232, 1.789, 3.167], [5.034, 5.732, 2.652], [6.456, 4.88, 4.587], [2.78, 2.62, 0.781], [8.54, 6.153, 5.265], [8.172, 3.986, 3.115], [1.488, 6.242, 10.102], [10.622, 7.484, 8.64]], "Si": [[8.642, 10.221, 2.589], [8.62, 3.694, 5.414], [9.737, 1.096, 10.512], [10.563, 3.749, 8.5], [8.193, 1.692, 6.694], [5.816, 3.265, 2.961], [7.378, 6.368, 2.862], [1.766, 3.826, 9.815], [8.392, 4.912, 9.782], [3.99, 6.325, 0.474], [1.875, 5.015, 5.525], [5.635, 0.895, 3.717], [2.334, 9.17, 0.767], [10.271, 7.205, 4.066], [1.528, 3.549, 3.029], [3.482, 6.81, 8.928], [10.16, 2.681, 3.375], [1.7, 10.837, 8.238], [7.24, 9.401, 6.062], [0.112, 8.283, 0.037], [0.163, 6.268, 1.412], [5.651, 8.355, 2.909], [8.945, 3.01, 1.135], [6.637, 5.798, 6.853], [10.318, 0.449, 4.04], [3.604, 6.505, 4.437], [6.889, 9.031, 9.701], [1.6, 7.228, 7.173], [4.185, 2.803, 7.142], [9.679, 10.451, 6.427], [6.336, 3.65, 9.938], [2.352, 2.64, 5.277], [8.711, 6.386, 7.821], [4.912, 9.572, 6.573], [2.122, 0.541, 1.519], [5.586, 0.149, 9.993], [4.734, 3.908, 0.933], [1.83, 10.225, 3.88]]}}, "run_times": ["tight r²SCAN relaxation in our DFT code, 6 runs (98 to 102 atoms): 17 to 50 s each on 16 vCPUs (AMD EPYC, Intel Xeon).", "r²SCAN relaxations in our DFT code at a strain of each sign, 17 runs (98 to 102 atoms): 40 to 291 s each on 16 vCPUs (AMD EPYC, Intel Xeon)."]}